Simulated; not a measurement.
{"formula": "La3RhGe2", "space_group": "Pnma", "property": "orbital make-up of the electronic states", "method": {"name": "r²SCAN, with Löwdin's projections of the states", "program": "our DFT code", "known_error": "In our tests on 61 crystals, our DFT code and VASP agreed within 0.05 eV on a centre and 1 point on a share nine times in ten, but another choice of orbitals often changes a share by 10 to 60% of itself, and typically moves a centre by 0.1 eV, or by 0.3 for an early metal's d and 0.7 for a metal's p."}, "notes": ["Our DFT code projects the states on free atoms' orbitals, made orthogonal by Löwdin's method, and our own script averages over energy, so counts and shares are approximate.", "A shell's centre is the mean energy of the middle 80% of its filled states, over all its element's atoms, and its marks are the means around their 10% and 90% points. Its count includes its share of the bonds, so a formally empty shell has one too.", "Energies are from the Fermi level, and states are counted down to −12 eV, or −17 for La 5d, Ge 4s and Ge 4p. A shell may have gaps between its marks, so its centre is a mean and needn't be a level. Weight in a distant band can pull a mark far out, and the centre too.", "Densities of states are of both spins, and are converged to about 5%, except beside narrow peaks and in dips. Those at the Fermi level are averaged over about 0.1 eV, so beside a steep edge they take in its tail.", "The rest of the states lies in shells that aren't named, such as most elements' outer s, or in no orbital, as between the atoms. Most metals' empty p shells aren't projected on, so their neighbours' counts and shares take in part of that weight.", "The d shell of La is wide enough to take in part of the neighbours' states, so its weight in the filled states and at the Fermi level can be too high.", "The f shell of La is empty in the free atom, so its count is mixed in from other states, and its weight in the filled states and at the Fermi level depends much on the projection."], "values": {"filled_shells": {"La 5d": {"electrons_per_atom": 2.0, "centre_eV": -2.0, "lower_mark_eV": -6.0, "upper_mark_eV": -0.6}, "La 4f": {"electrons_per_atom": 0.2, "centre_eV": -1.52, "lower_mark_eV": -3.9, "upper_mark_eV": -0.4}, "Rh 4d": {"electrons_per_atom": 8.3, "centre_eV": -2.55, "lower_mark_eV": -3.4, "upper_mark_eV": -1.1}, "Ge 4s": {"electrons_per_atom": 1.4, "centre_eV": -8.07, "lower_mark_eV": -8.4, "upper_mark_eV": -6.3}, "Ge 4p": {"electrons_per_atom": 3.0, "centre_eV": -1.83, "lower_mark_eV": -3.4, "upper_mark_eV": -0.6}}, "states_at_the_fermi_level_per_eV_per_atom": 0.16, "mean_states_per_eV_per_atom_in_ranges_from_the_fermi_level": {"−1.5 to 0 eV": 0.85, "−0.3 to 0 eV": 0.21, "0 to 0.3 eV": 0.57, "0 to 1.5 eV": 0.84}, "shares_at_the_fermi_level_percent": {"La 5d": 51, "Ge 4p": 22, "Rh 4d": 10, "La 4f": 8, "Ge 4s": 1, "the rest": 8}, "states_at_the_fermi_level_per_eV_per_atom_of_its_element": {"La 5d": 0.16, "La 4f": 0.025, "Rh 4d": 0.1, "Ge 4s": 0.004, "Ge 4p": 0.11}}, "structure": {"cell": {"a": 12.356, "b": 4.461, "c": 11.616}, "sites": [["La", "4c", 0.0549, 0.25, 0.1268], ["La", "4c", 0.2275, 0.25, 0.8003], ["La", "4c", 0.3806, 0.25, 0.0511], ["Rh", "4c", 0.1268, 0.25, 0.3615], ["Ge", "4c", 0.3031, 0.25, 0.4962], ["Ge", "4c", 0.4859, 0.25, 0.8107]], "relaxed_in": "r²SCAN", "starting_structure": "a calculated one from the Alexandria database"}, "ground_state": {"method": "r²SCAN", "program": "our DFT code", "energy_above_hull_meV_per_atom": 0, "magnetic_order": "none"}, "notes_on_the_results": {"notes": ["Within 1.5 eV of the Fermi level the density of states, per eV and atom and averaged over about 0.1 eV, is highest (1.25) at −1.00 eV. It stays above half of that from −1.68 to −0.38 eV, which reaches beyond those 1.5 eV. Within 1.5 eV of the Fermi level it is lowest (0.14) at −0.05 eV."]}, "run_times": {"this_property": ["Our DFT code, r²SCAN single point with density of states (24 atoms, 72 k-points, 540-point k-mesh for the density of states): 1.8 min on 16 vCPUs (AMD EPYC)."]}}